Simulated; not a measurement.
{"material": "amorphous Sb₅₅Te₄₅", "family": "selector and phase-change alloys", "design": {"base": "Sb", "second": "Te", "second_percent": 45, "third": null, "third_percent": 0, "fourth": null, "fourth_percent": 0}, "nominal_atomic_percent": {"Sb": 55.0, "Te": 45.0}, "method": "A learned potential (a NEP) cooled 6 melts of about 100 atoms (starting temperature 1200 K) at 0.7 to 6.3 K/ps, under 0.3 GPa, and another, PET-MAD, annealed them. r²SCAN+rVV10 then relaxed each glass's atoms and volume at 0 K. The melts were cooled under a load, which was chosen to bring six trial glasses near their measured densities. So fast a quench leaves more disorder than a real glass has, and the composition may really crystallise or unmix. The cells were relaxed in r²SCAN+rVV10 at one k-point, without spin, first by VASP and then more tightly by our DFT code, which moved a cell's atoms by up to 1.02 Å. The density, the neighbours, the spectrum and HSE06's levels are our DFT code's, of the cells as it left them. The moduli, the formation energy and any dielectric constant are VASP's, of the cells as VASP had left them. A cell counts as relaxed if no force is over 0.15 eV/Å. A learned potential proposes how the ions follow a strain or a field, and directions in which it slides are pinned. That can leave one cell's modulus a fifth too high. The moduli are Voigt's averages, an upper bound. Neighbours are counted within 0.4 Å of the sum of their covalent radii but not across four-membered rings, and their means are over the atoms. The mean bond length averages each kind of bond's median. The formation energy is from the elements' crystals and molecules, whose runs had their own cutoff and k-meshes, with no correction. The electrons' responses are plain r²SCAN's. The spectrum is our DFT code's, of independent electrons on a 2×2×2 mesh, with the empty bands raised by HSE06's shift. Tauc's line is fitted where α is 100,000 to 400,000 per cm. The index is at 1550 nm, from that spectrum alone. The index leaves out the defects' absorption, below the Tauc gap or under 0.25 eV in r²SCAN. A nearly gapless cell's index can be a fifth from the others'. In plain r²SCAN the mean gap of the cells is 0.38 eV at Γ, but 0.15 eV on the spectrum's mesh, so a gap at Γ can overstate a cell's band gap.", "check_against_measurements": {"summary": "Against measurements on chalcogenide films and glasses, this method's mean error, and its root-mean-square error in a change, were: density 3% low and 4% (32 cases, and 1 with no value); Young's modulus 14% low and 20% (32 cases); index 7% high and 11% (18 cases); dielectric constant κ 4% high and 24% (8 cases, and 2 with no value); Tauc gap 22% low and 29% (27 cases). Over amorphous materials of all sorts, they were 1% high and 2% for 50 bond lengths, and 1% high and 13% for 53 coordination numbers. Between like materials the Tauc gap did no better than predicting no change. There were too few cases to judge dielectric constant κ. No formation energy or thermal conductivity was compared. The check didn't have our DFT code's relaxation, spectra and levels, so the errors with those are untested.", "properties": {"density": {"bar": "met", "least_change_taken_as_resolved": "10%"}, "Young's modulus": {"bar": "missed, with an error in a change of 20%, against a bar of 13% and 44% for predicting no change", "least_change_taken_as_resolved": "22%"}, "refractive index": {"bar": "missed, with an error in a change of 11%, against a bar of 3.5% and 22% for predicting no change", "least_change_taken_as_resolved": "13%"}, "mean bond length": {"bar": "missed, with an error in a change of 2.7% among films, against a bar of 2% and 22% for predicting no change", "least_change_taken_as_resolved": "4%"}, "mean coordination number": {"bar": "missed, with an error in a change of 13% (15% among films), against a bar of 10% and 69% for predicting no change", "least_change_taken_as_resolved": "17%"}}, "failed": {"Tauc gap, between like materials": "an error in a change of 29%, against a bar of 9% and 24% for predicting no change"}}, "density_g_per_cm3": {"mean": 6.012, "standard_error": 0.024, "cells": 6}, "youngs_modulus_gpa": null, "refractive_index": {"mean": 5.655, "standard_error": 0.101, "cells": 6}, "tauc_gap_ev": {"mean": 0.404, "standard_error": 0.024, "cells": 6}, "mean_coordination": {"mean": 2.76, "standard_error": 0.021, "cells": 6}, "mean_bond_length_angstrom": {"mean": 2.901, "standard_error": 0.004, "cells": 6}, "formation_energy_ev_per_atom": {"mean": 0.038, "standard_error": 0.002, "cells": 6}, "reuss_lower_bound_on_youngs_modulus_gpa": null, "neighbours": {"Sb": {"Sb": {"number": 1.485, "median_distance_angstrom": 2.923}, "Te": {"number": 1.745, "median_distance_angstrom": 2.891}}, "Te": {"Sb": {"number": 2.133, "median_distance_angstrom": 2.891}, "Te": {"number": 0.052, "median_distance_angstrom": 2.982}}}, "spectrum": {"note": "Near and below the gap it includes the defect states that so fast a quench leaves. There one cell's transition can dominate, and so coarse a mesh can exaggerate it. Points that those lowest transitions dominate are left out.", "photon_energy_ev": [0.9, 1.4, 1.9, 2.4, 2.9, 3.4], "epsilon_2": [14.711, 22.372, 26.491, 25.808, 21.703, 17.152]}, "each_cells_hse06_gap_between_levels_at_gamma_ev": [0.424, 0.75, 0.586, 0.456, 0.481, 0.608], "hse06_shift_of_the_spectrum_ev": 0.213, "each_cells_refractive_index": [5.597, 5.818, 6.042, 5.319, 5.597, 5.558], "notes_on_the_results": {"why_null": "Values of youngs_modulus_gpa and reuss_lower_bound_on_youngs_modulus_gpa that aren't known to be sound are left out.", "remarks": ["5 of the 6 melts showed Bragg peaks at first, and ended amorphous only when cooled again, faster.", "Cell 1 gave no response to a field. As VASP had left it, its gap in r²SCAN is under 0.25 eV, which is too narrow for a finite field.", "Cell 2 gave no response to a field. As VASP had left it, its gap in r²SCAN is under 0.25 eV, which is too narrow for a finite field.", "Cell 3 gave no response to a field. The electrons didn't reach self-consistency.", "Cell 4 gave no response to a field. As VASP had left it, its gap in r²SCAN is under 0.25 eV, which is too narrow for a finite field.", "HSE06's highest filled and lowest empty levels at Γ may be a defect's.", "HSE06's shift is how much further apart it puts the six levels on each side of the gap, on average, than r²SCAN does.", "Tauc's line is fitted to the cells' mean r²SCAN spectrum of independent electrons, raised by HSE06's shift, where α is 100,000 to 400,000 cm⁻¹.", "The cells that have a spectrum have a mean density of 6.012 g/cm³.", "These cells' mean spectrum absorbs at the index's wavelength (α is about 90,000 cm⁻¹), so that figure is the real part."]}, "run_times": ["melt and quench on a learned NEP in LAMMPS, and an anneal on PET-MAD-S 1.6, 6 runs (98 to 102 atoms): 1,065 to 1,682 s each on 4 vCPUs (AMD EPYC, Intel Xeon).", "r²SCAN+rVV10 relaxation in our DFT code, 6 runs (98 to 102 atoms): 78 to 150 s each on 8 vCPUs (AMD EPYC).", "r²SCAN optical spectrum and HSE06 levels in our DFT code, 6 runs (98 to 102 atoms): 157 to 416 s each on 16 vCPUs (AMD EPYC, Intel Xeon)."]}